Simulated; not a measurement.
{"formula": "Cu3SbS3", "space_group": "P2_12_12_1", "property": "Seebeck coefficient against doping and temperature", "of": {"carriers": "holes"}, "method": {"name": "Boltzmann equation at a constant relaxation time, on HSE06's bands with spin–orbit coupling, as our own script fitted them to its levels and r²SCAN's", "program": "The DFT code and BoltzTraP2 26.3.1", "known_error": "In our only tests with gaps over 1 eV in r²SCAN, on three oxides and TiCoSb, whose gaps reach 2.2 eV, it fell short of all 14 measured coefficients, typically by a third. Our checks add no k-points between the lines that a note describes, so a value can occasionally be off by several times what they show, above all where many bands cross near an edge, as in a supercell."}, "notes": ["Each mass is that of one parabolic band with as many holes and the same conductivity or Seebeck coefficient.", "The values without an axis are for grains of all orientations side by side.", "While one sign of carrier conducts, the coefficient depends on how the relaxation time changes with energy, and not on its length. The second set of values has scattering in proportion to the density of states, which in doped crystals missed measurements by more, nearly always falling short, and sometimes had the wrong sign.", "The highest power factor is sought among the dopings of 10¹⁷ to 10²¹ per cm³ that give the coefficient the carriers' own sign, and leave the Fermi level within 0.5 eV of the gap.", "Doping only moves the Fermi level in the static crystal's bands, which is crude at 10²¹ per cm³. Phonon drag and polarons are left out, and whether the crystal can be so doped or so heated isn't calculated.", "The remaining notes are on the crystal's structure and ground state.", "r²SCAN puts Cu's and Ag's filled d levels too high, so such a compound's gap is typically 0.6 to 1.1 eV too narrow, and can close."], "values": {"net_doping_per_cm3": [1e+18, 1e+19, 1e+20, 1e+21], "seebeck_coefficient_microvolt_per_K": {"300 K": [576, 380, 204, 83], "600 K": [696, 498, 305, 132], "900 K": [750, 551, 354, 166]}, "seebeck_coefficient_with_scattering_by_density_of_states_microvolt_per_K": {"300 K": [473, 279, 113, 37], "600 K": [599, 402, 213, 66], "900 K": [669, 471, 276, 102]}, "seebeck_coefficient_by_axis_microvolt_per_K": {"a": {"300 K": [575, 380, 202, 88], "600 K": [701, 503, 310, 141], "900 K": [757, 559, 362, 175]}, "b": {"300 K": [564, 368, 182, 50], "600 K": [670, 472, 279, 126], "900 K": [744, 546, 351, 178]}, "c": {"300 K": [580, 385, 214, 83], "600 K": [698, 500, 306, 123], "900 K": [743, 544, 347, 154]}}, "conductivity_over_relaxation_time_1e18_per_ohm_m_s": {"300 K": [0.02, 0.2, 1.9, 15], "600 K": [0.015, 0.15, 1.5, 12], "900 K": [0.012, 0.12, 1.2, 10]}, "conductivity_over_relaxation_time_by_axis_1e18_per_ohm_m_s": {"a": {"300 K": [0.027, 0.27, 2.5, 19], "600 K": [0.021, 0.21, 2.0, 17], "900 K": [0.017, 0.17, 1.6, 15]}, "b": {"300 K": [0.0082, 0.082, 0.76, 3.7], "600 K": [0.0052, 0.052, 0.49, 3.4], "900 K": [0.0037, 0.037, 0.36, 3.0]}, "c": {"300 K": [0.025, 0.24, 2.3, 21], "600 K": [0.02, 0.2, 1.9, 16], "900 K": [0.015, 0.15, 1.5, 13]}}, "undoped_seebeck_coefficient_microvolt_per_K": {"900 K": -401}, "undoped_seebeck_coefficient_with_scattering_by_density_of_states_microvolt_per_K": {"900 K": -485}, "undoped_seebeck_coefficient_by_axis_microvolt_per_K": {"a": {"900 K": -213}, "b": {"900 K": -762}, "c": {"900 K": -418}}, "undoped_conductivity_over_relaxation_time_1e18_per_ohm_m_s": {"900 K": 7e-05}, "undoped_conductivity_over_relaxation_time_by_axis_1e18_per_ohm_m_s": {"a": {"900 K": 8.1e-05}, "b": {"900 K": 3.8e-05}, "c": {"900 K": 9.1e-05}}, "undoped_carriers_of_each_sign_per_cm3": {"900 K": 2000000000000000.0}, "fermi_level_below_the_valence_band_top_eV": {"300 K": [-0.1, -0.04, 0.03, 0.15], "600 K": [-0.28, -0.16, -0.03, 0.12], "900 K": [-0.48, -0.31, -0.12, 0.08]}, "conductivity_mass_in_electron_masses": {"300 K": [1.4, 1.4, 1.5, 1.9], "600 K": [1.8, 1.8, 1.9, 2.3], "900 K": [2.4, 2.4, 2.4, 2.8]}, "seebeck_mass_in_electron_masses": {"300 K": [1.9, 1.9, 2.1, 2.9], "600 K": [2.4, 2.4, 2.5, 2.5], "900 K": [2.4, 2.4, 2.4, 2.4]}, "highest_power_factor_over_relaxation_time_1e10_W_per_m_K2_s": {"300 K": 11, "600 K": 23, "900 K": 28}, "doping_at_that_power_factor_per_cm3": {"300 K": 6e+20, "600 K": 7e+20, "900 K": 8e+20}, "seebeck_coefficient_at_that_power_factor_microvolt_per_K": {"300 K": 104, "600 K": 161, "900 K": 181}, "gap_of_these_bands_eV": 1.93}, "structure": {"cell": {"a": 6.503, "b": 8.031, "c": 10.268}, "sites": [["Cu", "4a", 0.0141, 0.0757, 0.0368], ["Cu", "4a", 0.0578, 0.6692, 0.0935], ["Cu", "4a", 0.1315, 0.8685, 0.4141], ["Sb", "4a", 0.1142, 0.7267, 0.7636], ["S", "4a", 0.1, 0.3164, 0.9263], ["S", "4a", 0.0988, 0.3379, 0.5553], ["S", "4a", 0.123, 0.0498, 0.2472]], "relaxed_in": "r²SCAN", "starting_structure": "a calculated one from the Materials Project"}, "ground_state": {"method": "r²SCAN", "program": "dft", "energy_above_hull_meV_per_atom": 39, "magnetic_order": "none"}, "notes_on_the_results": {"notes": ["The bands are r²SCAN's, corrected by a fit to HSE06's own levels at 47 k-points. Near the edges the fit misses a point that is left out of it by about 9 meV, on average.", "The bands have a gap of 1.93 eV, against a gap of 1.17 eV in r²SCAN with spin–orbit coupling.", "Within 0.3 eV of their top, the valence bands have maxima at Γ (one valley), at Γ (one valley, 0.04 eV lower), at a point near k = (0.17, 0, 0.5) (2 valleys, in one spin–orbit branch, 0.23 eV lower) and at the zone-boundary point k = (0, 0.5, 0) (one valley, in one spin–orbit branch, 0.29 eV lower). Here k is in the reciprocal axes of the conventional cell. Valleys with a barrier of under 15 meV between them count as one. Where the coupling parts the spins, a valley that is named for a point may lie beside it. Where two bands cross, the interpolation can make the crossing look like a valley.", "The sums count the calculated bands' states within 1.2 eV of the band edges, with BoltzTraP2's limit on the Fermi function's argument (fd._FD_XMAX) set to 60. For the second set, our script finds the mean squared velocity at each energy in bins of 0.005 meV, on up to eight randomly shifted k-meshes.", "BoltzTraP2 interpolated the bands from 473 k-points that symmetry leaves distinct, and misses further points near the edges by about 2 meV. The crystal's lattice planes lie up to 10.3 Å apart, so each k-point near a band edge was put on a line of 12 across the zone, at right angles to those planes. As a check, the sums were repeated with lines of half as many, and with a Fourier series that is smoother from one line to the next, each time with other random shifts. That changes the given tables of Seebeck coefficients and conductivities by 2% or less, with a coefficient's size taken as at least 86 μV/K and at most 500.", "The undoped values hang on the gap, and the coefficient above all on the assumption that electrons and holes have the same relaxation time. At 900 K they hold only for a perfect crystal, since a real one's defects can outnumber so few carriers. At 300 and 600 K so few carriers cross the gap that they aren't given."]}, "run_times": {"this_property": ["r²SCAN+SOC single point with band energies, 9 runs (28 atoms, 24 k-points): from 52 s (bands at 5 k-points) to 4.1 min (bands at 34 k-points) on 16 vCPUs, summing to 18 min.", "Gaussian-process model of a hybrid's correction to the bands, 4 runs: 2 to 6 s each on 4 vCPUs (AMD EPYC), summing to 13 s.", "HSE06+SOC single point with band energies, 7 runs (28 atoms, 8 k-points, bands at 6 k-points, light settings): 3.5 to 12 min each on 32 vCPUs, summing to 55 min.", "r²SCAN+SOC single point with band energies, 6 runs (28 atoms, 24 k-points): from 2.2 min (bands at 40 k-points) to 5.3 min (bands at 41 k-points) on 16 vCPUs (Intel Xeon), summing to 20 min.", "BoltzTraP2, band interpolation and Boltzmann transport, 3 runs (28 atoms, 42 bands): from 20 s to 26 s (both of those: 473 irreducible k-points) on 4 vCPUs (AMD EPYC), summing to 69 s.", "BoltzTraP2, band interpolation and search for valleys (28 atoms, 42 bands, 235 irreducible k-points): 4 s on 4 vCPUs (AMD EPYC).", "Together these used 40 vCPU-hours."]}}